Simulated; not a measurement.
{"material": "amorphous Ti₀.₇Ta₀.₃O₁.₅₆N₀.₃₉ on GaN", "family": "amorphous insulators on GaN and silicon carbide", "design": {"channel": "GaN", "host": "Ti", "guest": "Ta", "share": 0.3, "nitrogen": 0.2}, "what": "one periodic stack of amorphous Ti₀.₇Ta₀.₃O₁.₅₆N₀.₃₉ and GaN(0001), with two interfaces", "formula": "Ga120Ta11Ti26H18N135O66", "method": "Quenched from the melt with the learned potential PET-MAD, and partly relaxed in r²SCAN with the channel's inner planes held. The barriers use this stack's line-up, HSE06 edges for the channel, and dielectric-dependent PBE0 edges for the vibrating glass. The channel is two mirrored halves, whose backs are capped with hydrogen and face each other across a gap.", "check_against_measurements": {"summary": "Barriers for holes were compared with 18 photoemission values from three groups, mostly of simple oxides on GaN. A change of insulator within one group's values was 0.63 eV off, against 1.03 eV for predicting no change, but among the metal oxides alone it was hardly better than predicting no change. Barriers for electrons failed the same check (1.6 eV off, no better than no change), and oxynitrides, the interface's own dipole and the other properties are unchecked.", "properties": {"barrier for holes": {"bar": "missed, with an error in a change of 0.63 eV, where 0.5 was allowed and predicting no change gives 1.03", "least_change_taken_as_resolved": "0.65 eV"}}, "failed": {"barrier for electrons": "an error in a change of 1.63 eV, against a bar of 0.50 and 1.60 for predicting no change"}}, "known_limit": "Against 12 measured cases on GaN and SiC, ten of this method's conduction edges were within about 0.8 eV, as often high as low. MgO's was about 3 eV too low, and that of an oxide of Al and Ti 1.5 eV too high. So a change in the barrier for electrons between insulators was no better than predicting none.", "caveats": ["By our own rule, a cell is partly crystallised if its cations' strongest Bragg peak is over half a perfect crystal's. Glassy ones have 0.15 to 0.4 of it, and some lie between.", "The hybrid's gaps of these glasses can miss those of real films by about 2 eV either way. Silica's is 9.9 eV against a measured 8.9 (Afanas'ev and Stesmans, 2000), and MgO's barriers on GaN are 2.3 eV for holes and 0.1 for electrons, against a measured 1.2 and 2.8 (Supardan and colleagues, 2019)."], "against_photoemission": "This very pair wasn't compared. In the check's TiO₂ on GaN, the insulator's conduction edge over the channel's valence edge is 0.53 eV above one group's measured value, and the barrier for holes is 0.34 eV above one group's measured value. Nitrogen moves the valence edge, and this design may miss by another amount.", "quench_ps": 13.8, "partly_crystallised": false, "strongest_bragg_peak_of_the_cations": 0.236, "barriers_ev": {"electrons": 0.765, "holes": -0.155}, "r2scan_gap_at_one_k_point_ev": 1.803, "largest_force_left_ev_angstrom": 0.558, "structure_from_learned_potential": {"lattice_angstrom": [[9.567, 5.524, 0.0], [-9.567, 5.524, 0.0], [0.0, 0.0, 46.746]], "sites_fractional": [["Ga", 0.0012, 0.498, 0.5974], ["Ga", 0.1696, 0.8311, 0.6009], ["Ga", 0.996, 0.9943, 0.5989], ["Ga", 0.1635, 0.3292, 0.5992], ["Ga", 0.3346, 0.6655, 0.5973], ["Ga", 0.3336, 0.1677, 0.5986], ["Ga", 0.4992, 0.4996, 0.6026], ["Ga", 0.6645, 0.8281, 0.6015], ["Ga", 0.5031, 0.0052, 0.5998], ["Ga", 0.6679, 0.3323, 0.5983], ["Ga", 0.8308, 0.662, 0.5974], ["Ga", 0.8332, 0.1643, 0.6007], ["N", 0.1671, 0.6663, 0.5856], ["N", 0.3327, 0.9994, 0.5869], ["N", 0.1619, 0.1621, 0.5862], ["N", 0.333, 0.4952, 0.5863], ["N", 0.5013, 0.8356, 0.5872], ["N", 0.5024, 0.336, 0.5866], ["N", 0.6633, 0.6623, 0.5863], ["N", 0.8295, 0.9954, 0.5867], ["N", 0.6706, 0.1674, 0.5852], ["N", 0.8352, 0.4983, 0.585], ["N", 0.0022, 0.831, 0.5868], ["N", 0.9985, 0.3298, 0.5858], ["Ga", 0.1666, 0.6671, 0.544], ["Ga", 0.3333, 0.9997, 0.5448], ["Ga", 0.1658, 0.1661, 0.5443], ["Ga", 0.3338, 0.4987, 0.5445], ["Ga", 0.5012, 0.8345, 0.5448], ["Ga", 0.5008, 0.3348, 0.5447], ["Ga", 0.6652, 0.6658, 0.5447], ["Ga", 0.8322, 0.9993, 0.5448], ["Ga", 0.6676, 0.1669, 0.5442], ["Ga", 0.8334, 0.4995, 0.5437], ["Ga", 0.0009, 0.8333, 0.5445], ["Ga", 0.9994, 0.3322, 0.5442], ["N", 0.0, 0.5, 0.531], ["N", 0.1667, 0.8333, 0.531], ["N", 0.0, 0.0, 0.531], ["N", 0.1667, 0.3333, 0.531], ["N", 0.3333, 0.6667, 0.531], ["N", 0.3333, 0.1667, 0.531], ["N", 0.5, 0.5, 0.531], ["N", 0.6667, 0.8333, 0.531], ["N", 0.5, 0.0, 0.531], ["N", 0.6667, 0.3333, 0.531], ["N", 0.8333, 0.6667, 0.531], ["N", 0.8333, 0.1667, 0.531], ["Ga", 0.0, 0.5, 0.4891], ["Ga", 0.1667, 0.8333, 0.4891], ["Ga", 0.0, 0.0, 0.4891], ["Ga", 0.1667, 0.3333, 0.4891], ["Ga", 0.3333, 0.6667, 0.4891], ["Ga", 0.3333, 0.1667, 0.4891], ["Ga", 0.5, 0.5, 0.4891], ["Ga", 0.6667, 0.8333, 0.4891], ["Ga", 0.5, 0.0, 0.4891], ["Ga", 0.6667, 0.3333, 0.4891], ["Ga", 0.8333, 0.6667, 0.4891], ["Ga", 0.8333, 0.1667, 0.4891], ["N", 0.1667, 0.6667, 0.4754], ["N", 0.3333, 1.0, 0.4754], ["N", 0.1667, 0.1667, 0.4754], ["N", 0.3333, 0.5, 0.4754], ["N", 0.5, 0.8333, 0.4754], ["N", 0.5, 0.3333, 0.4754], ["N", 0.6667, 0.6667, 0.4754], ["N", 0.8333, 1.0, 0.4754], ["N", 0.6667, 0.1667, 0.4754], ["N", 0.8333, 0.5, 0.4754], ["N", 0.0, 0.8333, 0.4754], ["N", 1.0, 0.3333, 0.4754], ["Ga", 0.1667, 0.6667, 0.4335], ["Ga", 0.3333, 1.0, 0.4335], ["Ga", 0.1667, 0.1667, 0.4335], ["Ga", 0.3333, 0.5, 0.4335], ["Ga", 0.5, 0.8333, 0.4335], ["Ga", 0.5, 0.3333, 0.4335], ["Ga", 0.6667, 0.6667, 0.4335], ["Ga", 0.8333, 1.0, 0.4335], ["Ga", 0.6667, 0.1667, 0.4335], ["Ga", 0.8333, 0.5, 0.4335], ["Ga", 0.0, 0.8333, 0.4335], ["Ga", 1.0, 0.3333, 0.4335], ["N", 0.0, 0.5, 0.4198], ["N", 0.1667, 0.8333, 0.4198], ["N", 0.0, 0.0, 0.4198], ["N", 0.1667, 0.3333, 0.4198], ["N", 0.3333, 0.6667, 0.4198], ["N", 0.3333, 0.1667, 0.4198], ["N", 0.5, 0.5, 0.4198], ["N", 0.6667, 0.8333, 0.4198], ["N", 0.5, 0.0, 0.4198], ["N", 0.6667, 0.3333, 0.4198], ["N", 0.8333, 0.6667, 0.4198], ["N", 0.8333, 0.1667, 0.4198], ["Ga", 0.0, 0.5, 0.378], ["Ga", 0.1667, 0.8333, 0.378], ["Ga", 0.0, 0.0, 0.378], ["Ga", 0.1667, 0.3333, 0.378], ["Ga", 0.3333, 0.6667, 0.378], ["Ga", 0.3333, 0.1667, 0.378], ["Ga", 0.5, 0.5, 0.378], ["Ga", 0.6667, 0.8333, 0.378], ["Ga", 0.5, 0.0, 0.378], ["Ga", 0.6667, 0.3333, 0.378], ["Ga", 0.8333, 0.6667, 0.378], ["Ga", 0.8333, 0.1667, 0.378], ["N", 0.1667, 0.6667, 0.3643], ["N", 0.3333, 1.0, 0.3643], ["N", 0.1667, 0.1667, 0.3643], ["N", 0.3333, 0.5, 0.3643], ["N", 0.5, 0.8333, 0.3643], ["N", 0.5, 0.3333, 0.3643], ["N", 0.6667, 0.6667, 0.3643], ["N", 0.8333, 1.0, 0.3643], ["N", 0.6667, 0.1667, 0.3643], ["N", 0.8333, 0.5, 0.3643], ["N", 0.0, 0.8333, 0.3643], ["N", 1.0, 0.3333, 0.3643], ["H", 0.3333, 1.0, 0.3425], ["H", 0.1667, 0.1667, 0.3425], ["H", 0.3333, 0.5, 0.3425], ["H", 0.5, 0.8333, 0.3425], ["H", 0.6667, 0.6667, 0.3425], ["H", 0.6667, 0.1667, 0.3425], ["H", 0.8333, 0.5, 0.3425], ["H", 0.0, 0.8333, 0.3425], ["H", 1.0, 0.3333, 0.3425], ["Ga", 0.0001, 0.505, 0.0012], ["Ga", 0.1665, 0.8396, 0.0012], ["Ga", 0.0, 0.0083, 0.0016], ["Ga", 0.1674, 0.3438, 0.9997], ["Ga", 0.3364, 0.6729, 0.0006], ["Ga", 0.3328, 0.1716, 0.0005], ["Ga", 0.4955, 0.5026, 0.0028], ["Ga", 0.6693, 0.8403, 0.0004], ["Ga", 0.501, 0.0054, 0.9992], ["Ga", 0.6715, 0.3361, 0.9962], ["Ga", 0.8277, 0.6654, 0.0015], ["Ga", 0.8323, 0.17, 0.0006], ["N", 0.1687, 0.6729, 0.0134], ["N", 0.3343, 0.0053, 0.014], ["N", 0.1679, 0.1765, 0.0139], ["N", 0.3314, 0.506, 0.0152], ["N", 0.5021, 0.8395, 0.0135], ["N", 0.5038, 0.3368, 0.0119], ["N", 0.6635, 0.671, 0.0149], ["N", 0.8338, 0.0047, 0.0147], ["N", 0.6654, 0.1704, 0.0134], ["N", 0.8313, 0.5, 0.0145], ["N", 0.9977, 0.8365, 0.0131], ["N", 0.9985, 0.3369, 0.0134], ["Ga", 0.1671, 0.6673, 0.0556], ["Ga", 0.3342, 0.0008, 0.0557], ["Ga", 0.1672, 0.1686, 0.0557], ["Ga", 0.3327, 0.5006, 0.0563], ["Ga", 0.5006, 0.8343, 0.0554], ["Ga", 0.5018, 0.3335, 0.0549], ["Ga", 0.6665, 0.6677, 0.0562], ["Ga", 0.8331, 0.0004, 0.0561], ["Ga", 0.6664, 0.1676, 0.0551], ["Ga", 0.8322, 0.4988, 0.0557], ["Ga", 0.9996, 0.8335, 0.0556], ["Ga", 0.9998, 0.3335, 0.0555], ["N", 0.0, 0.5, 0.0693], ["N", 0.1667, 0.8333, 0.0693], ["N", 0.0, 0.0, 0.0693], ["N", 0.1667, 0.3333, 0.0693], ["N", 0.3333, 0.6667, 0.0693], ["N", 0.3333, 0.1667, 0.0693], ["N", 0.5, 0.5, 0.0693], ["N", 0.6667, 0.8333, 0.0693], ["N", 0.5, 0.0, 0.0693], ["N", 0.6667, 0.3333, 0.0693], ["N", 0.8333, 0.6667, 0.0693], ["N", 0.8333, 0.1667, 0.0693], ["Ga", 0.0, 0.5, 0.1111], ["Ga", 0.1667, 0.8333, 0.1111], ["Ga", 0.0, 0.0, 0.1111], ["Ga", 0.1667, 0.3333, 0.1111], ["Ga", 0.3333, 0.6667, 0.1111], ["Ga", 0.3333, 0.1667, 0.1111], ["Ga", 0.5, 0.5, 0.1111], ["Ga", 0.6667, 0.8333, 0.1111], ["Ga", 0.5, 0.0, 0.1111], ["Ga", 0.6667, 0.3333, 0.1111], ["Ga", 0.8333, 0.6667, 0.1111], ["Ga", 0.8333, 0.1667, 0.1111], ["N", 0.1667, 0.6667, 0.1248], ["N", 0.3333, 1.0, 0.1248], ["N", 0.1667, 0.1667, 0.1248], ["N", 0.3333, 0.5, 0.1248], ["N", 0.5, 0.8333, 0.1248], ["N", 0.5, 0.3333, 0.1248], ["N", 0.6667, 0.6667, 0.1248], ["N", 0.8333, 1.0, 0.1248], ["N", 0.6667, 0.1667, 0.1248], ["N", 0.8333, 0.5, 0.1248], ["N", 0.0, 0.8333, 0.1248], ["N", 1.0, 0.3333, 0.1248], ["Ga", 0.1667, 0.6667, 0.1667], ["Ga", 0.3333, 1.0, 0.1667], ["Ga", 0.1667, 0.1667, 0.1667], ["Ga", 0.3333, 0.5, 0.1667], ["Ga", 0.5, 0.8333, 0.1667], ["Ga", 0.5, 0.3333, 0.1667], ["Ga", 0.6667, 0.6667, 0.1667], ["Ga", 0.8333, 1.0, 0.1667], ["Ga", 0.6667, 0.1667, 0.1667], ["Ga", 0.8333, 0.5, 0.1667], ["Ga", 0.0, 0.8333, 0.1667], ["Ga", 1.0, 0.3333, 0.1667], ["N", 0.0, 0.5, 0.1804], ["N", 0.1667, 0.8333, 0.1804], ["N", 0.0, 0.0, 0.1804], ["N", 0.1667, 0.3333, 0.1804], ["N", 0.3333, 0.6667, 0.1804], ["N", 0.3333, 0.1667, 0.1804], ["N", 0.5, 0.5, 0.1804], ["N", 0.6667, 0.8333, 0.1804], ["N", 0.5, 0.0, 0.1804], ["N", 0.6667, 0.3333, 0.1804], ["N", 0.8333, 0.6667, 0.1804], ["N", 0.8333, 0.1667, 0.1804], ["Ga", 0.0, 0.5, 0.2222], ["Ga", 0.1667, 0.8333, 0.2222], ["Ga", 0.0, 0.0, 0.2222], ["Ga", 0.1667, 0.3333, 0.2222], ["Ga", 0.3333, 0.6667, 0.2222], ["Ga", 0.3333, 0.1667, 0.2222], ["Ga", 0.5, 0.5, 0.2222], ["Ga", 0.6667, 0.8333, 0.2222], ["Ga", 0.5, 0.0, 0.2222], ["Ga", 0.6667, 0.3333, 0.2222], ["Ga", 0.8333, 0.6667, 0.2222], ["Ga", 0.8333, 0.1667, 0.2222], ["N", 0.1667, 0.6667, 0.2359], ["N", 0.3333, 1.0, 0.2359], ["N", 0.1667, 0.1667, 0.2359], ["N", 0.3333, 0.5, 0.2359], ["N", 0.5, 0.8333, 0.2359], ["N", 0.5, 0.3333, 0.2359], ["N", 0.6667, 0.6667, 0.2359], ["N", 0.8333, 1.0, 0.2359], ["N", 0.6667, 0.1667, 0.2359], ["N", 0.8333, 0.5, 0.2359], ["N", 0.0, 0.8333, 0.2359], ["N", 1.0, 0.3333, 0.2359], ["H", 0.3333, 1.0, 0.2578], ["H", 0.1667, 0.1667, 0.2578], ["H", 0.3333, 0.5, 0.2578], ["H", 0.5, 0.8333, 0.2578], ["H", 0.6667, 0.6667, 0.2578], ["H", 0.6667, 0.1667, 0.2578], ["H", 0.8333, 0.5, 0.2578], ["H", 0.0, 0.8333, 0.2578], ["H", 1.0, 0.3333, 0.2578], ["O", 0.1807, 0.623, 0.6869], ["Ti", 0.1718, 0.7893, 0.6782], ["Ti", 0.1576, 0.0239, 0.9437], ["Ti", 0.5177, 0.3618, 0.8312], ["Ti", 0.9762, 0.1221, 0.6614], ["O", 0.81, 0.3524, 0.6832], ["N", 0.4105, 0.1971, 0.808], ["O", 0.5458, 0.1577, 0.9047], ["O", 0.0083, 0.4927, 0.6384], ["N", 0.1392, 0.196, 0.7935], ["O", 0.1438, 0.3245, 0.6397], ["Ti", 0.4844, 0.8951, 0.7102], ["O", 0.3703, 0.9957, 0.8511], ["O", 0.0803, 0.5473, 0.8546], ["Ti", 0.8873, 0.8049, 0.8368], ["Ta", 0.2569, 0.1406, 0.7769], ["Ti", 0.6143, 0.631, 0.7888], ["N", 0.1447, 0.0732, 0.737], ["O", 0.5042, 0.7551, 0.6922], ["Ti", 0.5662, 0.9127, 0.7835], ["O", 0.9462, 0.2818, 0.8138], ["O", 0.8156, 0.1444, 0.9613], ["O", 0.2744, 0.4576, 0.6838], ["O", 0.0083, 0.03, 0.9615], ["N", 0.8271, 0.8384, 0.7409], ["Ta", 0.69, 0.1736, 0.6605], ["O", 0.179, 0.8195, 0.6405], ["O", 0.4951, 0.6257, 0.9143], ["O", 0.2571, 0.3655, 0.9124], ["O", 0.9133, 0.1141, 0.76], ["N", 0.9949, 0.754, 0.8656], ["Ti", 0.3718, 0.9989, 0.811], ["O", 0.3234, 0.9202, 0.7002], ["Ti", 0.2277, 0.5267, 0.7205], ["O", 0.2425, 0.5196, 0.8076], ["N", 0.5981, 0.5438, 0.6994], ["O", 0.0772, 0.5963, 0.7801], ["O", 0.3044, 0.6834, 0.7414], ["O", 0.6459, 0.7837, 0.6395], ["O", 0.3209, 0.4402, 0.7375], ["Ti", 0.6509, 0.1414, 0.9371], ["O", 0.1899, 0.8773, 0.9604], ["Ti", 0.862, 0.4915, 0.6586], ["Ta", 0.3745, 0.0734, 0.8866], ["Ta", 0.4676, 0.4071, 0.7298], ["N", 0.6273, 0.5429, 0.7552], ["N", 0.4455, 0.252, 0.7541], ["O", 0.3433, 0.7, 0.9597], ["Ti", 0.9417, 0.4876, 0.7539], ["O", 0.9158, 0.9378, 0.9121], ["N", 0.4943, 0.0039, 0.9576], ["O", 0.9503, 0.9821, 0.8274], ["Ti", 0.5941, 0.5972, 0.8784], ["O", 0.093, 0.9099, 0.685], ["O", 0.0505, 0.4342, 0.732], ["O", 0.3353, 0.2091, 0.6361], ["Ti", 0.3332, 0.8536, 0.943], ["O", 0.899, 0.6036, 0.7339], ["O", 0.2987, 0.1597, 0.9613], ["O", 0.9673, 0.9711, 0.6396], ["O", 0.6674, 0.3818, 0.8124], ["Ti", 0.2814, 0.333, 0.8755], ["O", 0.7232, 0.62, 0.9107], ["Ta", 0.9421, 0.1177, 0.8005], ["Ti", 0.9267, 0.801, 0.662], ["O", 0.8348, 0.6456, 0.6367], ["N", 0.399, 0.2624, 0.6958], ["O", 0.5349, 0.0609, 0.6373], ["O", 0.9644, 0.6596, 0.6792], ["O", 0.7893, 0.7745, 0.6843], ["N", 0.6929, 0.8411, 0.959], ["O", 0.2148, 0.0643, 0.9064], ["Ti", 0.1027, 0.421, 0.8314], ["O", 0.77, 0.3465, 0.763], ["O", 0.5205, 0.7213, 0.7804], ["O", 0.6261, 0.472, 0.8641], ["O", 0.2132, 0.9595, 0.7901], ["O", 0.7514, 0.7635, 0.8652], ["O", 0.1812, 0.4135, 0.9626], ["Ti", 0.1836, 0.5117, 0.6566], ["O", 0.4688, 0.5253, 0.9636], ["O", 0.1526, 0.1674, 0.6789], ["N", 0.8362, 0.1566, 0.642], ["O", 0.8941, 0.4769, 0.9011], ["Ta", 0.6372, 0.658, 0.9453], ["N", 0.7051, 0.328, 0.9544], ["Ti", 0.5851, 0.6745, 0.6712], ["O", 0.7011, 0.3447, 0.6375], ["Ta", 0.7635, 0.6578, 0.7263], ["O", 0.5612, 0.9389, 0.7441], ["O", 0.3147, 0.6385, 0.6362], ["O", 0.1952, 0.5977, 0.9113], ["Ta", 0.8443, 0.5119, 0.9409], ["O", 0.3152, 0.8885, 0.9059], ["Ti", 0.2327, 0.0784, 0.7043], ["Ti", 0.8243, 0.0039, 0.9385], ["O", 0.3787, 0.2367, 0.8664], ["O", 0.4088, 0.5038, 0.8646], ["O", 0.4783, 0.4987, 0.6433], ["Ta", 0.0554, 0.6306, 0.8872], ["O", 0.9983, 0.7208, 0.9204], ["N", 0.7775, 0.621, 0.9627], ["O", 0.4936, 0.489, 0.811], ["O", 0.134, 0.3086, 0.8551], ["Ta", 0.2939, 0.528, 0.9333], ["Ti", 0.2701, 0.6621, 0.7827], ["Ti", 0.8996, 0.7796, 0.8975], ["O", 0.6167, 0.0525, 0.6918], ["Ta", 0.3334, 0.3246, 0.6648], ["O", 0.5523, 0.0861, 0.7906], ["Ti", 0.5919, 0.2645, 0.781], ["Ti", 0.9427, 0.0195, 0.7322], ["N", 0.3735, 0.8315, 0.7997], ["O", 0.7207, 0.0446, 0.9149], ["O", 0.9937, 0.5359, 0.9623], ["O", 0.7308, 0.9827, 0.8013], ["O", 0.7866, 0.7083, 0.8071], ["O", 0.8992, 0.065, 0.6948]]}, "structure_after_r2scan": {"lattice_angstrom": [[9.567, 5.524, 0.0], [-9.567, 5.524, 0.0], [0.0, 0.0, 46.746]], "sites_fractional": [["Ga", 0.9998, 0.4974, 0.5996], ["Ga", 0.1672, 0.8294, 0.602], ["Ga", 0.997, 0.9952, 0.599], ["Ga", 0.1634, 0.3292, 0.5999], ["Ga", 0.3341, 0.6642, 0.598], ["Ga", 0.3342, 0.167, 0.5988], ["Ga", 0.5004, 0.4987, 0.603], ["Ga", 0.6648, 0.827, 0.6022], ["Ga", 0.5033, 0.0042, 0.6001], ["Ga", 0.6681, 0.3308, 0.5993], ["Ga", 0.8311, 0.6609, 0.5985], ["Ga", 0.8333, 0.163, 0.6017], ["N", 0.1657, 0.6651, 0.5864], ["N", 0.3315, 0.997, 0.5874], ["N", 0.1631, 0.1631, 0.5862], ["N", 0.3336, 0.4947, 0.5867], ["N", 0.5011, 0.834, 0.5874], ["N", 0.5035, 0.3353, 0.5867], ["N", 0.6643, 0.6614, 0.5866], ["N", 0.8297, 0.9948, 0.587], ["N", 0.6711, 0.1668, 0.5855], ["N", 0.8353, 0.4973, 0.5857], ["N", 0.0014, 0.8304, 0.587], ["N", 0.9984, 0.3306, 0.5865], ["Ga", 0.1661, 0.6667, 0.5447], ["Ga", 0.333, 0.9991, 0.5451], ["Ga", 0.166, 0.1664, 0.5445], ["Ga", 0.3339, 0.4986, 0.5449], ["Ga", 0.5011, 0.8342, 0.5451], ["Ga", 0.5012, 0.3349, 0.545], ["Ga", 0.6655, 0.6657, 0.545], ["Ga", 0.8321, 0.9993, 0.5451], ["Ga", 0.6679, 0.167, 0.5445], ["Ga", 0.8336, 0.4994, 0.5443], ["Ga", 0.0008, 0.8331, 0.5449], ["Ga", 0.9993, 0.3326, 0.5448], ["N", 0.0, 0.5, 0.531], ["N", 0.1667, 0.8333, 0.531], ["N", 0.0, 0.0, 0.531], ["N", 0.1667, 0.3333, 0.531], ["N", 0.3333, 0.6667, 0.531], ["N", 0.3333, 0.1667, 0.531], ["N", 0.5, 0.5, 0.531], ["N", 0.6667, 0.8333, 0.531], ["N", 0.5, 0.0, 0.531], ["N", 0.6667, 0.3333, 0.531], ["N", 0.8333, 0.6667, 0.531], ["N", 0.8333, 0.1667, 0.531], ["Ga", 0.0, 0.5, 0.4891], ["Ga", 0.1667, 0.8333, 0.4891], ["Ga", 0.0, 0.0, 0.4891], ["Ga", 0.1667, 0.3333, 0.4891], ["Ga", 0.3333, 0.6667, 0.4891], ["Ga", 0.3333, 0.1667, 0.4891], ["Ga", 0.5, 0.5, 0.4891], ["Ga", 0.6667, 0.8333, 0.4891], ["Ga", 0.5, 0.0, 0.4891], ["Ga", 0.6667, 0.3333, 0.4891], ["Ga", 0.8333, 0.6667, 0.4891], ["Ga", 0.8333, 0.1667, 0.4891], ["N", 0.1667, 0.6667, 0.4754], ["N", 0.3333, 1.0, 0.4754], ["N", 0.1667, 0.1667, 0.4754], ["N", 0.3333, 0.5, 0.4754], ["N", 0.5, 0.8333, 0.4754], ["N", 0.5, 0.3333, 0.4754], ["N", 0.6667, 0.6667, 0.4754], ["N", 0.8333, 1.0, 0.4754], ["N", 0.6667, 0.1667, 0.4754], ["N", 0.8333, 0.5, 0.4754], ["N", 0.0, 0.8333, 0.4754], ["N", 1.0, 0.3333, 0.4754], ["Ga", 0.1667, 0.6667, 0.4335], ["Ga", 0.3333, 1.0, 0.4335], ["Ga", 0.1667, 0.1667, 0.4335], ["Ga", 0.3333, 0.5, 0.4335], ["Ga", 0.5, 0.8333, 0.4335], ["Ga", 0.5, 0.3333, 0.4335], ["Ga", 0.6667, 0.6667, 0.4335], ["Ga", 0.8333, 1.0, 0.4335], ["Ga", 0.6667, 0.1667, 0.4335], ["Ga", 0.8333, 0.5, 0.4335], ["Ga", 0.0, 0.8333, 0.4335], ["Ga", 1.0, 0.3333, 0.4335], ["N", 0.0, 0.5, 0.4198], ["N", 0.1667, 0.8333, 0.4198], ["N", 0.0, 0.0, 0.4198], ["N", 0.1667, 0.3333, 0.4198], ["N", 0.3333, 0.6667, 0.4198], ["N", 0.3333, 0.1667, 0.4198], ["N", 0.5, 0.5, 0.4198], ["N", 0.6667, 0.8333, 0.4198], ["N", 0.5, 0.0, 0.4198], ["N", 0.6667, 0.3333, 0.4198], ["N", 0.8333, 0.6667, 0.4198], ["N", 0.8333, 0.1667, 0.4198], ["Ga", 0.0, 0.5, 0.378], ["Ga", 0.1667, 0.8333, 0.378], ["Ga", 0.0, 0.0, 0.378], ["Ga", 0.1667, 0.3333, 0.378], ["Ga", 0.3333, 0.6667, 0.378], ["Ga", 0.3333, 0.1667, 0.378], ["Ga", 0.5, 0.5, 0.378], ["Ga", 0.6667, 0.8333, 0.378], ["Ga", 0.5, 0.0, 0.378], ["Ga", 0.6667, 0.3333, 0.378], ["Ga", 0.8333, 0.6667, 0.378], ["Ga", 0.8333, 0.1667, 0.378], ["N", 0.1667, 0.6667, 0.3643], ["N", 0.3333, 1.0, 0.3643], ["N", 0.1667, 0.1667, 0.3643], ["N", 0.3333, 0.5, 0.3643], ["N", 0.5, 0.8333, 0.3643], ["N", 0.5, 0.3333, 0.3643], ["N", 0.6667, 0.6667, 0.3643], ["N", 0.8333, 1.0, 0.3643], ["N", 0.6667, 0.1667, 0.3643], ["N", 0.8333, 0.5, 0.3643], ["N", 0.0, 0.8333, 0.3643], ["N", 1.0, 0.3333, 0.3643], ["H", 0.3333, 1.0, 0.3425], ["H", 0.1667, 0.1667, 0.3425], ["H", 0.3333, 0.5, 0.3425], ["H", 0.5, 0.8333, 0.3425], ["H", 0.6667, 0.6667, 0.3425], ["H", 0.6667, 0.1667, 0.3425], ["H", 0.8333, 0.5, 0.3425], ["H", 0.0, 0.8333, 0.3425], ["H", 1.0, 0.3333, 0.3425], ["Ga", 0.9994, 0.502, 0.0007], ["Ga", 0.1678, 0.8336, 0.0016], ["Ga", 0.9988, 0.0029, 0.0007], ["Ga", 0.1672, 0.3401, 0.9994], ["Ga", 0.3367, 0.6692, 0.0009], ["Ga", 0.3296, 0.1649, 0.9997], ["Ga", 0.4956, 0.4996, 0.0021], ["Ga", 0.6679, 0.8361, 0.9998], ["Ga", 0.498, 0.9994, 0.998], ["Ga", 0.6707, 0.3324, 0.9951], ["Ga", 0.8279, 0.662, 0.0007], ["Ga", 0.831, 0.1659, 0.9998], ["N", 0.1682, 0.6674, 0.0139], ["N", 0.3341, 0.0014, 0.0141], ["N", 0.1662, 0.1722, 0.0135], ["N", 0.3318, 0.5024, 0.0151], ["N", 0.5022, 0.8368, 0.0136], ["N", 0.5018, 0.3323, 0.0112], ["N", 0.6637, 0.6677, 0.0147], ["N", 0.8333, 0.0012, 0.0143], ["N", 0.6637, 0.1663, 0.0126], ["N", 0.8303, 0.4962, 0.0142], ["N", 0.9985, 0.8326, 0.0131], ["N", 0.9977, 0.3337, 0.013], ["Ga", 0.1668, 0.6666, 0.0557], ["Ga", 0.3345, 0.0007, 0.0555], ["Ga", 0.1669, 0.1681, 0.0553], ["Ga", 0.3328, 0.5003, 0.0562], ["Ga", 0.5008, 0.8345, 0.0553], ["Ga", 0.5015, 0.3329, 0.0544], ["Ga", 0.6665, 0.6674, 0.0558], ["Ga", 0.8331, 0.0002, 0.0556], ["Ga", 0.6659, 0.167, 0.0545], ["Ga", 0.832, 0.4985, 0.0553], ["Ga", 0.9995, 0.8331, 0.0553], ["Ga", 0.9996, 0.3331, 0.0551], ["N", 0.0, 0.5, 0.0693], ["N", 0.1667, 0.8333, 0.0693], ["N", 0.0, 0.0, 0.0693], ["N", 0.1667, 0.3333, 0.0693], ["N", 0.3333, 0.6667, 0.0693], ["N", 0.3333, 0.1667, 0.0693], ["N", 0.5, 0.5, 0.0693], ["N", 0.6667, 0.8333, 0.0693], ["N", 0.5, 0.0, 0.0693], ["N", 0.6667, 0.3333, 0.0693], ["N", 0.8333, 0.6667, 0.0693], ["N", 0.8333, 0.1667, 0.0693], ["Ga", 0.0, 0.5, 0.1111], ["Ga", 0.1667, 0.8333, 0.1111], ["Ga", 0.0, 0.0, 0.1111], ["Ga", 0.1667, 0.3333, 0.1111], ["Ga", 0.3333, 0.6667, 0.1111], ["Ga", 0.3333, 0.1667, 0.1111], ["Ga", 0.5, 0.5, 0.1111], ["Ga", 0.6667, 0.8333, 0.1111], ["Ga", 0.5, 0.0, 0.1111], ["Ga", 0.6667, 0.3333, 0.1111], ["Ga", 0.8333, 0.6667, 0.1111], ["Ga", 0.8333, 0.1667, 0.1111], ["N", 0.1667, 0.6667, 0.1248], ["N", 0.3333, 1.0, 0.1248], ["N", 0.1667, 0.1667, 0.1248], ["N", 0.3333, 0.5, 0.1248], ["N", 0.5, 0.8333, 0.1248], ["N", 0.5, 0.3333, 0.1248], ["N", 0.6667, 0.6667, 0.1248], ["N", 0.8333, 1.0, 0.1248], ["N", 0.6667, 0.1667, 0.1248], ["N", 0.8333, 0.5, 0.1248], ["N", 0.0, 0.8333, 0.1248], ["N", 1.0, 0.3333, 0.1248], ["Ga", 0.1667, 0.6667, 0.1667], ["Ga", 0.3333, 1.0, 0.1667], ["Ga", 0.1667, 0.1667, 0.1667], ["Ga", 0.3333, 0.5, 0.1667], ["Ga", 0.5, 0.8333, 0.1667], ["Ga", 0.5, 0.3333, 0.1667], ["Ga", 0.6667, 0.6667, 0.1667], ["Ga", 0.8333, 1.0, 0.1667], ["Ga", 0.6667, 0.1667, 0.1667], ["Ga", 0.8333, 0.5, 0.1667], ["Ga", 0.0, 0.8333, 0.1667], ["Ga", 1.0, 0.3333, 0.1667], ["N", 0.0, 0.5, 0.1804], ["N", 0.1667, 0.8333, 0.1804], ["N", 0.0, 0.0, 0.1804], ["N", 0.1667, 0.3333, 0.1804], ["N", 0.3333, 0.6667, 0.1804], ["N", 0.3333, 0.1667, 0.1804], ["N", 0.5, 0.5, 0.1804], ["N", 0.6667, 0.8333, 0.1804], ["N", 0.5, 0.0, 0.1804], ["N", 0.6667, 0.3333, 0.1804], ["N", 0.8333, 0.6667, 0.1804], ["N", 0.8333, 0.1667, 0.1804], ["Ga", 0.0, 0.5, 0.2222], ["Ga", 0.1667, 0.8333, 0.2222], ["Ga", 0.0, 0.0, 0.2222], ["Ga", 0.1667, 0.3333, 0.2222], ["Ga", 0.3333, 0.6667, 0.2222], ["Ga", 0.3333, 0.1667, 0.2222], ["Ga", 0.5, 0.5, 0.2222], ["Ga", 0.6667, 0.8333, 0.2222], ["Ga", 0.5, 0.0, 0.2222], ["Ga", 0.6667, 0.3333, 0.2222], ["Ga", 0.8333, 0.6667, 0.2222], ["Ga", 0.8333, 0.1667, 0.2222], ["N", 0.1667, 0.6667, 0.2359], ["N", 0.3333, 1.0, 0.2359], ["N", 0.1667, 0.1667, 0.2359], ["N", 0.3333, 0.5, 0.2359], ["N", 0.5, 0.8333, 0.2359], ["N", 0.5, 0.3333, 0.2359], ["N", 0.6667, 0.6667, 0.2359], ["N", 0.8333, 1.0, 0.2359], ["N", 0.6667, 0.1667, 0.2359], ["N", 0.8333, 0.5, 0.2359], ["N", 0.0, 0.8333, 0.2359], ["N", 1.0, 0.3333, 0.2359], ["H", 0.3333, 1.0, 0.2578], ["H", 0.1667, 0.1667, 0.2578], ["H", 0.3333, 0.5, 0.2578], ["H", 0.5, 0.8333, 0.2578], ["H", 0.6667, 0.6667, 0.2578], ["H", 0.6667, 0.1667, 0.2578], ["H", 0.8333, 0.5, 0.2578], ["H", 0.0, 0.8333, 0.2578], ["H", 1.0, 0.3333, 0.2578], ["O", 0.1883, 0.6261, 0.6881], ["Ti", 0.169, 0.7864, 0.6805], ["Ti", 0.1433, 0.9887, 0.9441], ["Ti", 0.5579, 0.3747, 0.8269], ["Ti", 0.9889, 0.1286, 0.6622], ["O", 0.8017, 0.3415, 0.6849], ["N", 0.4457, 0.2025, 0.8082], ["O", 0.5144, 0.1401, 0.9054], ["O", 0.0038, 0.4925, 0.6409], ["N", 0.1785, 0.2022, 0.7928], ["O", 0.1421, 0.3222, 0.6402], ["Ti", 0.4895, 0.8754, 0.7132], ["O", 0.365, 0.9841, 0.8507], ["O", 0.1096, 0.5781, 0.8548], ["Ti", 0.9073, 0.818, 0.8361], ["Ta", 0.2969, 0.1487, 0.7763], ["Ti", 0.6587, 0.6468, 0.7846], ["N", 0.1871, 0.0801, 0.7366], ["O", 0.512, 0.7369, 0.6949], ["Ti", 0.607, 0.927, 0.7831], ["O", 0.9793, 0.2965, 0.8072], ["O", 0.8098, 0.1374, 0.961], ["O", 0.2793, 0.4548, 0.6833], ["O", 0.9972, 0.002, 0.9609], ["N", 0.8788, 0.8392, 0.7386], ["Ta", 0.6885, 0.1636, 0.6616], ["O", 0.1555, 0.8116, 0.6422], ["O", 0.4969, 0.6112, 0.9132], ["O", 0.2432, 0.367, 0.9074], ["O", 0.9487, 0.1082, 0.7591], ["N", 0.0095, 0.7702, 0.8653], ["Ti", 0.4005, 0.0023, 0.8114], ["O", 0.3222, 0.9204, 0.7005], ["Ti", 0.2674, 0.5421, 0.72], ["O", 0.3007, 0.5452, 0.8132], ["N", 0.6445, 0.5463, 0.697], ["O", 0.1152, 0.5659, 0.7878], ["O", 0.3371, 0.7048, 0.7401], ["O", 0.6473, 0.7816, 0.6399], ["O", 0.3745, 0.4674, 0.7362], ["Ti", 0.6297, 0.1312, 0.9356], ["O", 0.1902, 0.8517, 0.9612], ["Ti", 0.8508, 0.4851, 0.6615], ["Ta", 0.3492, 0.0636, 0.8848], ["Ta", 0.5107, 0.4184, 0.7283], ["N", 0.676, 0.5557, 0.7523], ["N", 0.4883, 0.2672, 0.7538], ["O", 0.3469, 0.6909, 0.961], ["Ti", 0.9848, 0.4839, 0.7578], ["O", 0.8824, 0.9267, 0.9102], ["N", 0.482, 0.9871, 0.9565], ["O", 0.9804, 0.0002, 0.8292], ["Ti", 0.6011, 0.5835, 0.8761], ["O", 0.0934, 0.9081, 0.6875], ["O", 0.0959, 0.4409, 0.734], ["O", 0.3399, 0.2053, 0.6363], ["Ti", 0.3239, 0.8271, 0.9405], ["O", 0.9505, 0.6089, 0.7397], ["O", 0.2853, 0.1304, 0.9613], ["O", 0.9783, 0.9774, 0.6394], ["O", 0.7093, 0.3949, 0.8091], ["Ti", 0.2744, 0.3413, 0.8699], ["O", 0.7277, 0.6146, 0.9094], ["Ta", 0.9827, 0.1321, 0.7997], ["Ti", 0.9399, 0.8092, 0.6611], ["O", 0.8415, 0.6462, 0.6377], ["N", 0.4204, 0.2708, 0.695], ["O", 0.5347, 0.0572, 0.6375], ["O", 0.9511, 0.6542, 0.6844], ["O", 0.8048, 0.7917, 0.6828], ["N", 0.6848, 0.832, 0.9588], ["O", 0.1867, 0.0341, 0.907], ["Ti", 0.1235, 0.4651, 0.8244], ["O", 0.8086, 0.3396, 0.7617], ["O", 0.5423, 0.7243, 0.7782], ["O", 0.6285, 0.4493, 0.864], ["O", 0.2493, 0.966, 0.7893], ["O", 0.756, 0.7509, 0.8621], ["O", 0.1864, 0.3986, 0.9619], ["Ti", 0.1813, 0.5095, 0.6578], ["O", 0.4729, 0.519, 0.9627], ["O", 0.1667, 0.1629, 0.6789], ["N", 0.8372, 0.1514, 0.643], ["O", 0.9231, 0.504, 0.9014], ["Ta", 0.6403, 0.6535, 0.9438], ["N", 0.7026, 0.3251, 0.9533], ["Ti", 0.6067, 0.6737, 0.6719], ["O", 0.7024, 0.3401, 0.6384], ["Ta", 0.8207, 0.6622, 0.7234], ["O", 0.5945, 0.9432, 0.743], ["O", 0.3091, 0.6354, 0.6367], ["O", 0.2153, 0.6111, 0.9147], ["Ta", 0.8471, 0.5088, 0.9393], ["O", 0.2771, 0.856, 0.9032], ["Ti", 0.2618, 0.0772, 0.703], ["Ti", 0.8081, 0.9964, 0.9374], ["O", 0.3492, 0.2184, 0.867], ["O", 0.4242, 0.5061, 0.8613], ["O", 0.486, 0.4964, 0.6437], ["Ta", 0.0872, 0.6638, 0.887], ["O", 0.0003, 0.7424, 0.9213], ["N", 0.7793, 0.6175, 0.962], ["O", 0.5391, 0.5057, 0.807], ["O", 0.1379, 0.3344, 0.8493], ["Ta", 0.3, 0.5165, 0.9328], ["Ti", 0.3397, 0.6715, 0.7843], ["Ti", 0.8993, 0.7822, 0.8965], ["O", 0.6075, 0.0322, 0.6909], ["Ta", 0.3413, 0.3227, 0.665], ["O", 0.5864, 0.0897, 0.791], ["Ti", 0.6333, 0.2691, 0.779], ["Ti", 0.9835, 0.0236, 0.7306], ["N", 0.4143, 0.8386, 0.8009], ["O", 0.6995, 0.0373, 0.9147], ["O", 0.9927, 0.5323, 0.962], ["O", 0.7678, 0.9848, 0.8003], ["O", 0.8254, 0.7239, 0.8042], ["O", 0.9189, 0.0762, 0.6959]]}, "definitions": "The barrier for holes is the channel's valence edge less the insulator's, and that for electrons is the insulator's conduction edge less the channel's. By our own rule, the glass's valence edge passes over one filled level for every 20 anions, which in oxides usually puts it 0.2 to 0.7 eV under the highest, and with nitrogen can put it further. Its conduction edge passes over up to as many empty levels that are spread over fewer than ten atoms.", "run_times": ["r²SCAN and HSE06 on the channel's crystal (4 atoms): 11 s on 16 vCPUs (Intel Xeon).", "melt, quench and vibrations of the glass with PET-MAD, 6 runs (109 atoms): 1,966 to 2,389 s each on 4 vCPUs (AMD EPYC).", "r²SCAN relaxation of the glass in the DFT code, 6 runs (109 atoms): 270 to 823 s each on 16 vCPUs (AMD EPYC).", "levels of the glass in the DFT code, once with HSE06 and twice with dielectric-dependent PBE0, 6 runs (109 atoms): 324 to 640 s each on 16 vCPUs (AMD EPYC, Intel Xeon).", "melt and quench of the insulator on the channel with PET-MAD, 10 runs (286 atoms): 1,251 to 1,834 s each on 16 vCPUs (AMD EPYC).", "r²SCAN relaxation of the stack in the DFT code, 10 runs (376 atoms): 429 to 1,121 s each on 16 vCPUs (AMD EPYC)."]}